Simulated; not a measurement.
{"formula": "Sr3MgSi2O8", "space_group": "C2/c", "property": "lattice thermal conductivity", "of": {"temperature_K": 600}, "method": {"name": "the phonons' Boltzmann equation with three-phonon, four-phonon and isotope scattering, and wave-like tunnelling between branches, on forces from r²SCAN", "program": "The DFT code, phono3py 4.13 and FourPhonon 1.3, with our own scripts for the force constants", "known_error": "In our test of r²SCAN near 300 K on 7 crystals with such strongly damped phonons, it was typically a factor of 1.4 from the measured value, and mostly too low."}, "notes": ["The crystal is taken as perfectly ordered, and any mixing of its elements on one kind of site, as in a solid solution, would usually lower the conductivity, and greatly if their masses differ widely.", "The conductivity is a mean over directions, for the perfect lattice as it is at 0 K, whether or not that survives to this temperature.", "The force constants were fitted to the forces in 70 randomly displaced supercells, with Born charges found by perturbation theory with r²SCAN.", "The strongest bonds set the cubic forces' share, which says little of a loosely held atom.", "The carriers' medians are weighted by the heat that each mode carries, and that of the free path needn't be the product of the other two. These medians follow whichever modes still carry the heat, so more scattering can raise them.", "Branches are counted from the lowest at each wavevector.", "The phonons' mesh has 210 wavevectors, and a listed mode's share of the heat is that of all its equivalent wavevectors together. The modes nearest Γ also stand for the longer waves that the mesh misses, so their shares, and those of the lowest frequencies, depend on the mesh. The four-phonon rates are sampled at random, so the lifetime and share of a mode that is scattered mostly that way can be far off.", "Tunnelling between branches is in the conductivity, and is left out of the shares of the heat and of the medians.", "An element's sites are numbered in the order in which the structure lists them.", "Wavevectors q are in the reciprocal axes of the conventional cell.", "The remaining notes are on the crystal's structure and ground state.", "The gap in r²SCAN is typically 20 to 30% too narrow, by our tests."], "caution": "Some of these results are doubtful; see the notes after them.", "structure": {"cell": {"a": 9.446, "b": 5.458, "c": 13.887, "beta": 90.84}, "sites": [["Sr", "4e", 0, 0.0552, 0.25], ["Sr", "8f", 0.1728, 0.4836, 0.5875], ["Mg", "4a", 0, 0, 0], ["Si", "8f", 0.1603, 0.4885, 0.8652], ["O", "8f", 0.0766, 0.2919, 0.4231], ["O", "8f", 0.0758, 0.233, 0.8867], ["O", "8f", 0.1712, 0.4278, 0.2549], ["O", "8f", 0.1837, 0.0308, 0.0817]], "relaxed_in": "r²SCAN", "starting_structure": "a calculated one from the Materials Project"}, "values": {"conductivity_W_per_m_K": 1.4, "conductivity_by_axis_W_per_m_K": {"a": 1.5, "b": 1.3, "c": 1.4}, "principal_conductivities_W_per_m_K": [1.3, 1.3, 1.5], "isotopically_pure_conductivity_W_per_m_K": 1.4, "conductivity_in_100_nm_grains_W_per_m_K": 1.3, "conductivity_by_axis_within_one_100_nm_grain_W_per_m_K": {"a": 1.4, "b": 1.2, "c": 1.3}, "frequency_below_which_heat_is_carried_in_100_nm_grains_cm-1": {"50%": 92, "90%": 412}, "percent_of_heat_by_the_lowest_three_branches_in_100_nm_grains": 37, "lattice_thermal_diffusivity_mm2_per_s": 0.47, "isochoric_heat_capacity_MJ_per_m3_K": 2.93, "heat_carriers": {"median_free_path_nm": 1.3, "median_speed_km_per_s": 2.4, "median_lifetime_ps": 0.68, "percent_of_heat_capacity_that_carries_half_the_heat": 2.0}, "frequency_below_which_heat_is_carried_cm-1": {"50%": 83, "90%": 399}, "percent_of_heat_by_frequency_cm-1": {"0 to 100": 57, "100 to 200": 16, "200 to 300": 12, "300 to 400": 5, "400 to 500": 2, "500 to 600": 2, "600 to 700": 0, "700 to 800": 0, "800 to 900": 1, "over 900": 4}, "percent_of_heat_by_branch": {"1": 14, "2": 19, "3": 8, "4": 4, "5": 8, "6": 2, "7 to 84": 45}, "modes_that_carry_the_most_heat": [{"branch": 5, "at": "q = (0, 0, 1/3)", "equivalent_wavevectors": 2, "frequency_cm-1": 59, "speed_km_per_s": 6.9, "lifetime_ps": 2.5, "percent_of_heat": 4.3}, {"branch": 2, "at": "q = (0, 0, 1/3)", "equivalent_wavevectors": 2, "frequency_cm-1": 28, "speed_km_per_s": 3.5, "lifetime_ps": 8.5, "percent_of_heat": 3.6}, {"branch": 3, "at": "q = (1/5, 0, 0)", "equivalent_wavevectors": 2, "frequency_cm-1": 43, "speed_km_per_s": 5.2, "lifetime_ps": 4.3, "percent_of_heat": 3.2}, {"branch": 2, "at": "q = (1/5, 0, 0)", "equivalent_wavevectors": 2, "frequency_cm-1": 28, "speed_km_per_s": 3.7, "lifetime_ps": 8.4, "percent_of_heat": 3.1}, {"branch": 2, "at": "q = (0, 1/7, 0)", "equivalent_wavevectors": 2, "frequency_cm-1": 35, "speed_km_per_s": 3.6, "lifetime_ps": 6.4, "percent_of_heat": 3.1}, {"branch": 1, "at": "q = (1/5, 0, 0)", "equivalent_wavevectors": 2, "frequency_cm-1": 24, "speed_km_per_s": 3.3, "lifetime_ps": 8.6, "percent_of_heat": 2.5}, {"branch": 2, "at": "q = (0, 1/7, 1/3)", "equivalent_wavevectors": 4, "frequency_cm-1": 50, "speed_km_per_s": 3.7, "lifetime_ps": 3.0, "percent_of_heat": 2.4}, {"branch": 1, "at": "q = (0, 0, 1/3)", "equivalent_wavevectors": 2, "frequency_cm-1": 27, "speed_km_per_s": 3.3, "lifetime_ps": 6.2, "percent_of_heat": 2.4}], "heat_capacity_weighted_anharmonic_linewidth_percent_of_frequency": 7.6, "cubic_forces_at_classical_thermal_displacements_percent_of_harmonic": 20, "four_phonon_percent_of_heat_carrying_phonons_scattering": 26, "tunnelling_percent_of_conductivity": 54}, "ground_state": {"method": "r²SCAN", "program": "dft", "energy_above_hull_meV_per_atom": 0, "magnetic_order": "none"}, "notes_on_the_results": {"notes": ["The direction of the lowest principal value lies along b.", "The conductivity would be 19% higher without four-phonon scattering, and unchanged in the relaxation-time approximation.", "Our own correction for the longest sound waves, which phono3py's mesh samples poorly, gives 7% of the conductivity.", "The grains' walls are taken to scatter every phonon. The conductivity in grains includes 0.74 W/(m K) of tunnelling, which was calculated again with the walls' scattering added to the modes' widths. The values by axis within one grain include tunnelling.", "Tunnelling isn't calculated again for the mean values without four-phonon scattering and with one isotope of each element, but is held at 0.74 W/(m K).", "By the fitted force constants, the lowest optical mode at Γ is 62 cm⁻¹, with 59% of its kinetic energy on Sr (50% on Sr2) and 35% on O (11% on O4); and the lowest mode of the waves that double the cell, at the zone-boundary point q = (1, 0, 0), is 34 cm⁻¹, with 81% of its kinetic energy on Sr (62% on Sr1 and 18% on Sr2) and 17% on O (12% on O3). Under 40 cm⁻¹ the fit can be off by tens of cm⁻¹, and can hide a weak instability. A mode can be low because its atoms are heavy, so these shares needn't show which atom is held most loosely.", "At 600 K its phonons are strongly damped. Heat then also shifts their frequencies, which is left out, and can change the value by a third or more.", "A separate calculation of its harmonic spectrum, by frozen waves, found no imaginary mode at its own wavevectors."]}, "run_times": {"this_property": ["Drawing of randomly displaced supercells: 3 s on 4 vCPUs (Intel Xeon).", "r²SCAN single point, 74 runs: from 7 s (84 atoms, 4 k-points) to 41 s (140 atoms, 2×2×2 k-mesh) on 16 vCPUs, summing to 18 min.", "r²SCAN DFPT permittivity and Born charges with their ground state (28 atoms, 32 k-points, further k-points of its own for the field's response): 25 s on 16 vCPUs (AMD EPYC).", "phono3py and FourPhonon, phonon Boltzmann transport with three-phonon scattering and randomly sampled four-phonon processes, after a fit of force constants to given forces (28 atoms, 210 three-phonon q-points): 9.0 min on 16 vCPUs (AMD EPYC).", "Together these used 7.2 vCPU-hours."]}}